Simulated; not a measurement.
{"formula": "Na4CdH6", "space_group": "Cc", "property": "orbital make-up of the electronic states", "method": {"name": "r²SCAN, with Löwdin's projections of the states", "program": "our DFT code", "known_error": "In our tests on 61 crystals, our DFT code and VASP agreed within 0.05 eV on a centre and 1 point on a share nine times in ten, but another choice of orbitals often changes a share by 10 to 60% of itself, and typically moves a centre by 0.1 eV, or by 0.3 for an early metal's d and 0.7 for a metal's p."}, "notes": ["Our DFT code projects the states on free atoms' orbitals, made orthogonal by Löwdin's method, and our own script averages over energy, so counts and shares are approximate.", "A shell's centre is the mean energy of the middle 80% of its filled states, over all its element's atoms, and its marks are the means around their 10% and 90% points. Its count includes its share of the bonds, so a formally empty shell has one too.", "In our tests against measurement (in arXiv:1505.05245 and arXiv:2007.11150), r²SCAN put the d states of Zn and Cd 1.6 to 3.2 eV too high.", "Energies are from the valence-band top, and states are counted down to −12 eV, or −17 for Cd 4d. A shell may have gaps between its marks, so its centre is a mean and needn't be a level. Weight in a distant band can pull a mark far out, and the centre too.", "The shares of the highest filled and the lowest empty state are means over any states that are degenerate with them. Those within 0.3 eV can differ, since a flatter band nearby can outweigh that state.", "The remaining notes are on the crystal's structure and ground state.", "The gap in r²SCAN is typically 20 to 30% too narrow, by our tests."], "caution": "Some of these results are doubtful; see the notes after them.", "structure": {"cell": {"a": 11.107, "b": 6.164, "c": 11.318, "beta": 113.04}, "sites": [["Na", "4a", 0, 0.1167, 0], ["Na", "4a", 0.0401, 0.375, 0.2988], ["Na", "4a", 0.2167, 0.3005, 0.6282], ["Na", "4a", 0.3385, 0.1199, 0.9729], ["Cd", "4a", 0.2841, 0.2344, 0.2352], ["H", "4a", 0.0241, 0.2348, 0.4734], ["H", "4a", 0.201, 0.0012, 0.764], ["H", "4a", 0.2137, 0.291, 0.0628], ["H", "4a", 0.2429, 0.4785, 0.3073], ["H", "4a", 0.3954, 0.1899, 0.5972], ["H", "4a", 0.4588, 0.21, 0.3064]], "relaxed_in": "r²SCAN", "starting_structure": "a calculated one from the Alexandria database"}, "values": {"filled_shells": {"Cd 4d": {"electrons_per_atom": 9.9, "centre_eV": -7.08, "lower_mark_eV": -7.3, "upper_mark_eV": -6.5}, "H 1s": {"electrons_per_atom": 1.6, "centre_eV": -1.09, "lower_mark_eV": -4.2, "upper_mark_eV": -0.2}}, "shares_within_0.3_eV_of_the_valence_band_top_percent": {"H 1s": 91, "Cd 4d": 3, "the rest": 7}, "shares_within_0.3_eV_of_the_conduction_band_bottom_percent": {"H 1s": 7, "the rest": 93}, "shares_of_the_highest_filled_state_percent": {"H 1s": 91, "Cd 4d": 4, "the rest": 5}, "shares_of_the_lowest_empty_state_percent": {"H 1s": 18, "the rest": 82}}, "ground_state": {"method": "r²SCAN", "program": "our DFT code", "energy_above_hull_meV_per_atom": 43, "magnetic_order": "none"}, "notes_on_the_results": {"notes": ["The rest of the states lies in shells that aren't named, such as most elements' outer s, or in no orbital, as between the atoms. At the conduction-band bottom it is so large that the named shells are a poor description. Most metals' empty p shells aren't projected on, so their neighbours' counts and shares take in part of that weight."]}, "run_times": {"this_property": ["Our DFT code, r²SCAN single point with density of states (22 atoms, 5×5×5 k-mesh, 11×11×11 k-mesh for the density of states): 58 s on 16 vCPUs (AMD EPYC)."]}}